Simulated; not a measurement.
{"formula": "La2YAgS5", "space_group": "Cmc2_1", "property": "elastic stiffness", "method": {"name": "r²SCAN, from the stresses under small strains with the atoms relaxed, at 0 K", "program": "dft", "known_error": "In our tests of r²SCAN on semiconductors and insulators without moments, the bulk modulus was typically 6% from the measured one (167 crystals), and the shear modulus 4%, mostly too high (57)."}, "notes": ["The remaining notes are on the crystal's structure and ground state.", "r²SCAN puts Cu's and Ag's filled d levels too high, so such a compound's gap is typically 0.6 to 1.1 eV too narrow, and can close."], "caution": "Some of these results are doubtful; see the notes after them.", "structure": {"cell": {"a": 4.048, "b": 16.773, "c": 12.232}, "sites": [["Ag", "4a", 0, 0.027, 0], ["La", "4a", 0, 0.3743, 0.1668], ["La", "4a", 0, 0.3886, 0.7862], ["Y", "4a", 0, 0.3056, 0.4659], ["S", "4a", 0, 0.0008, 0.6954], ["S", "4a", 0, 0.1433, 0.4704], ["S", "4a", 0, 0.1944, 0.1215], ["S", "4a", 0, 0.2113, 0.8109], ["S", "4a", 0, 0.4528, 0.3911]], "relaxed_in": "r²SCAN", "starting_structure": "a calculated one from the Alexandria database"}, "values": {"bulk_modulus_GPa": null, "shear_modulus_GPa": null, "young_modulus_GPa": null, "poisson_ratio": null, "elastically_stable": null, "elastic_constants_GPa": null, "density_g_per_cm3": 5.08}, "ground_state": {"method": "r²SCAN", "program": "dft", "energy_above_hull_meV_per_atom": 42, "magnetic_order": "none"}, "notes_on_the_results": {"notes": ["A strain of about 1% moves atoms by up to 0.18 Å, too far for the stresses to be taken as linear in it, so there are no reliable elastic constants. The crystal is very soft along that motion, or unstable. Atoms of the site Ag move furthest, one of them roughly along a, under the strain ε₃ = −1%, ε₆ = +1.5% (x along a and y in the plane of a and b).", "A linear fit to the stresses all the same gives, in GPa, C₁₁ = 139, C₁₂ = 40.7, C₁₃ = 50.8, C₂₂ = 144, C₂₃ = 50.6, C₃₃ = 116, C₄₄ = 29.4, C₅₅ = 15.3, C₆₆ = 12.6 (atoms relaxed under strains of about 1%, x along a and y in the plane of a and b). Hill's mean of those gives a bulk modulus of 75.7 GPa and a shear modulus of 25.3 GPa. These numbers may be far off, and don't count as results."]}, "run_times": {"this_property": ["r²SCAN relaxation in a fixed cell for the elastic constants, 6 runs (18 atoms, 144 k-points, 6 steps): 71 to 93 s each on 16 vCPUs, summing to 7.8 min."]}}